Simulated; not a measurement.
{"formula": "AgRe2O8", "space_group": "P-1", "property": "orbital make-up of the electronic states", "method": {"name": "r²SCAN+rVV10, with Löwdin's projections of the states", "program": "our DFT code", "known_error": "In our tests on 61 crystals, our DFT code and VASP agreed within 0.05 eV on a centre and 1 point on a share nine times in ten, but another choice of orbitals often changes a share by 10 to 60% of itself, and typically moves a centre by 0.1 eV, or by 0.3 for an early metal's d and 0.7 for a metal's p."}, "notes": ["Our DFT code projects the states on free atoms' orbitals, made orthogonal by Löwdin's method, and our own script averages over energy, so counts and shares are approximate.", "A shell's centre is the mean energy of the middle 80% of its filled states, over all its element's atoms, and its marks are the means around their 10% and 90% points. Its count includes its share of the bonds, so a formally empty shell has one too.", "What a shell has below the lowest energy that is counted, as in the 2s bands of N, O and F, is left out, so its count can be short.", "Energies are from the valence-band top, and states are counted down to −12 eV. A shell may have gaps between its marks, so its centre is a mean and needn't be a level. Weight in a distant band can pull a mark far out, and the centre too.", "The shares of the highest filled and the lowest empty state are means over any states that are degenerate with them. Those within 0.3 eV can differ, since a flatter band nearby can outweigh that state.", "The rest of the states lies in shells that aren't named, such as most elements' outer s, or in no orbital, as between the atoms. Most metals' empty p shells aren't projected on, so their neighbours' counts and shares take in part of that weight.", "These states are calculated without spin–orbit coupling, which would split Re 5d.", "The remaining notes are on the crystal's structure and ground state.", "Without a U, the gap in r²SCAN+rVV10 of a compound with moments on an open d shell can be several times too narrow.", "r²SCAN+rVV10 can choose the wrong magnetic order, or give one to a crystal that really has none."], "caution": "The crystal's structure or ground state is in some doubt; see the notes after the results.", "structure": {"cell": {"a": 5.206, "b": 5.287, "c": 7.301, "alpha": 93.55, "beta": 91.26, "gamma": 115.86}, "sites": [["Ag", "1a", 0, 0, 0], ["Re", "2i", 0.3276, 0.6652, 0.2631], ["O", "2i", 0.0403, 0.3517, 0.174], ["O", "2i", 0.3042, 0.957, 0.1764], ["O", "2i", 0.3236, 0.6893, 0.4963], ["O", "2i", 0.3551, 0.3325, 0.7996]], "relaxed_in": "r²SCAN+rVV10", "starting_structure": "a calculated one, made by putting other elements into a structure from the Materials Project or the Crystallography Open Database and relaxing it with the learned potential PET-OMat"}, "values": {"filled_shells": {"Ag 4d": {"electrons_per_atom": 9.3, "centre_eV": -2.76, "lower_mark_eV": -5.4, "upper_mark_eV": -0.7}, "Re 5d": {"electrons_per_atom": 3.9, "centre_eV": -4.92, "lower_mark_eV": -5.8, "upper_mark_eV": -3.3}, "O 2p": {"electrons_per_atom": 4.7, "centre_eV": -2.86, "lower_mark_eV": -5.5, "upper_mark_eV": -1.0}}, "shares_within_0.3_eV_of_the_valence_band_top_percent": {"O 2p": 56, "Ag 4d": 36, "Re 5d": 4, "the rest": 5}, "shares_within_0.3_eV_of_the_conduction_band_bottom_percent": {"Ag 4d": 47, "O 2p": 39, "Re 5d": 7, "the rest": 6}, "shares_of_the_highest_filled_state_percent": {"O 2p": 58, "Ag 4d": 35, "Re 5d": 2, "the rest": 5}, "shares_of_the_lowest_empty_state_percent": {"Ag 4d": 46, "O 2p": 39, "Re 5d": 9, "the rest": 6}, "other_spins_edge_below_the_valence_band_top_eV": 0.14, "other_spins_edge_above_the_conduction_band_bottom_eV": 2.7, "top_and_bottom_have_opposite_spins": true}, "ground_state": {"method": "r²SCAN+rVV10", "program": "our DFT code", "energy_above_hull_meV_per_atom": 59, "magnetic_order": "ferromagnetic", "kind_of_order_is_decided_in_this_method": false}, "notes_on_the_results": {"notes": ["The remaining notes are on the crystal's structure and ground state.", "The crystal's relaxation began in space group P-3 with 11 atoms in the primitive cell, and didn't keep that symmetry.", "The magnetic order is undecided, since the lowest states are too close to rank with confidence."]}, "run_times": {"this_property": ["Our DFT code, r²SCAN+rVV10 single point with density of states (11 atoms, 144 k-points, 1,152-point k-mesh for the density of states, spin-polarised): 43 s on 16 vCPUs (AMD EPYC)."]}}